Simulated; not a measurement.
{"formula": "K2ScNpS4", "space_group": "P2/m", "property": "band gap", "method": {"name": "HSE06, without phonons or spin–orbit coupling", "program": "dft", "known_error": "We have no test on such magnets, and in our tests on four magnetic dioxides of actinides HSE06 missed the measured gap by 0.3 eV on average."}, "notes": ["The least direct gap is taken within one spin.", "HSE06 with spin–orbit coupling isn't set up here for magnets.", "Spin–orbit coupling, which is left out, splits a partly filled f shell, and may change this gap markedly.", "Coordinates of k are in the reciprocal axes of the conventional cell.", "The remaining notes are on the crystal's structure and ground state.", "A partly filled 5f shell has several states in r²SCAN, and a calculation can end in one that is up to 0.1 eV per atom above the lowest, with another gap and another ranking of the magnetic orders.", "The ground state's moments on neptunium are the spins alone, without the orbital moments that spin–orbit coupling brings. The real moments on neptunium, and their order, may be quite different, or they may vanish.", "r²SCAN puts the filled 5f levels of neptunium too high and the empty ones too low, so the real gap may be much wider than r²SCAN's.", "r²SCAN+rVV10 can choose the wrong magnetic order, or give one to a crystal that really has none."], "caution": "Some of these results are doubtful; see the notes after them.", "values": {"band_gap_eV": 1.23, "gap_type": "indirect, but nearly direct", "valence_top_at": "Γ", "conduction_bottom_at": "zone-boundary point k = (0.5, 0.5, −0.5)", "least_direct_gap_eV": 1.26, "least_direct_gap_at": "Γ", "band_gap_with_spin_orbit_eV": null}, "structure": {"cell": {"a": 6.904, "b": 3.98, "c": 7.591, "beta": 107.53}, "sites": [["K", "1a", 0, 0, 0], ["K", "1e", 0.5, 0.5, 0], ["Sc", "1f", 0, 0.5, 0.5], ["Np", "1g", 0.5, 0, 0.5], ["S", "2m", 0.2172, 0, 0.6969], ["S", "2n", 0.2479, 0.5, 0.2965]], "relaxed_in": "r²SCAN+rVV10", "starting_structure": "a calculated one from the Alexandria database"}, "ground_state": {"method": "r²SCAN+rVV10", "program": "dft", "energy_above_hull_meV_per_atom": 22, "band_gap_eV": 0.13, "band_gap_with_spin_orbit_eV": 0.0, "magnetic_order": "ferromagnetic", "kind_of_order_is_decided_in_this_method": false}, "notes_on_the_results": {"notes": ["Both edges belong to the majority spin.", "HSE06's state is the lower of two that were found with the d or f orbitals filled differently, by 9 meV per atom.", "The remaining notes are on the crystal's structure and ground state.", "The magnetic order is undecided, since the lowest states are too close to rank with confidence.", "The gap depends on the order: in r²SCAN+rVV10 and on the same k-points, another state, with opposed spins and no net moment, has a gap that is 0.12 eV wider."]}, "run_times": {"this_property": ["HSE06 single point with band energies, 2 runs (8 atoms, 48 k-points, bands at 5 k-points, spin-polarised): 2.7 to 5.4 min each on 16 vCPUs (Intel Xeon).", "PBEsol+U single point, 2 runs (8 atoms, 12 k-points, spin-polarised): 10 to 86 s each on 4 vCPUs (Intel Xeon).", "PBEsol+U search for the lowest filling of the orbitals (8 atoms, 12 k-points, spin-polarised, light settings): 71 s on 4 vCPUs (Intel Xeon).", "Together these used 2.3 vCPU-hours."]}}